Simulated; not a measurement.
{"step": "Pt(CH2CHCH2)* + H* → Pt* + CH3CHCH2*", "face": "Pt(111)", "about": "Part of a network of reactions for the thermal atomic layer deposition of Pt on itself. The slab was cut from the crystal at rev-vdW-DF2's lattice (a = 3.954 Å), and is 6.8 Å thick, with its lowest 50% of atoms held. In rev-vdW-DF2's tests of this slab with Cl, CO and an adatom, a finer k-mesh than the energies' moved an energy of adsorption by up to 0.02 eV (1.5%), a wider cell (where the site was the same) by 0.03 eV (1.7%), and more held layers by 0.04 eV (2.7%), where the percentages are of those energies' mean size.", "method": "Plane-wave PAW DFT in our DFT code. rev-vdW-DF2 made the structures and vibrations, from starts that learned potentials proposed, and r²SCAN+rVV10, optB88-vdW and RPBE are single points on those structures. optB88-vdW is close kin to rev-vdW-DF2, so their agreement shows little, and RPBE has no dispersion, so it binds large fragments too weakly. A star marks what is adsorbed. Each fragment is alone in its cell on a clean face, where a film that grows is crowded and rough. Energies are electronic, with no zero-point energy unless they say so. The slab is Pt76, with its lowest 38 atoms held, in a cell of 1.29 nm² by 25 Å, with a dipole correction. Its k-mesh is 2×2 shifted for structures and 3×3 shifted for energies, which are extrapolated from a Gaussian smearing of 0.2 eV. Each energy had a search for lower electronic states. rev-vdW-DF2's also tested for a magnet, and the other methods have spin only where it found one. Wavenumbers are with the slab held still, so by the reduced mass the stretch of a bond to one of its atoms is too low, by up to about half where that atom is much the lighter. Reactants and products are each at their lowest found, and apart, from runs that aren't among those timed here. Atoms count as bonded within 1.22 times the sum of their covalent radii plus 0.1 Å, and hollows of different stacking aren't told apart.", "search": "The learned potential PET-MAD began 32 scans, and refined the lowest, which it also tried at 24 other places. Another learned potential climbed from 32 copies of the lowest tops. DFT tried 3 of the lowest paths, and a lower one may exist. Moves between sites and conformers are taken to be faster than the step. One calculator jumped between all these structures, which is the likely cause of any warning on its trajectory's energy.", "known_errors": ["Against 15 barriers of small molecules on Ru, Rh, Ir and NiAl, derived from measurements (three are those of functionals that match molecular beams, one of them RPBE), the mean absolute error was 0.41 eV (46% of the mean size) in rev-vdW-DF2, 0.50 (55%) in r²SCAN+rVV10, 0.35 (39%) in optB88-vdW and 0.16 (18%) in RPBE. On average rev-vdW-DF2 put the 7 from the gas 0.56 eV (77%) too low, the 5 splittings on the surface 0.29 eV (31%) too low and the 3 recombinations 0.28 eV (22%) too high. In rev-vdW-DF2, 29 differences between them of over 0.2 eV (0.87 on average) were 58% off, and 86% had the right sign. So rev-vdW-DF2 missed our pass mark (0.2 eV and 25%, with differences under 50% off and 85% right in sign). RPBE met it. Trends between faces are barely tested. No measured case had a halogen, a precursor or a large ligand, or was on Mo or a silicide.", "In all 26 whole reactions that were checked against tabulated enthalpies (of metal halides, carbonyls and RuO₄), all four methods put the way from the gaseous precursor to the film too far uphill, by a mean 1.6 to 1.9 eV a molecule (47% to 57% of the mean size). Their spread doesn't show this error, and how it's shared among the steps is unknown.", "A random 162 steps were searched again on PET-MAD alone, about three times as hard and from another seed. In rev-vdW-DF2 its top was over 0.1 eV lower (about 14% of a typical barrier) in 24, and that much higher in 11. Only 10 of the lower ones were converged saddles that lead to the products, and those were at most 0.5 eV lower.", "As a test of the program alone, VASP made r²SCAN+rVV10 single points on the same structures for 1099 steps of smaller fragments without spin. Its barriers differed from our DFT code's by a mean 0.004 eV (0.6% of their mean size), and by at most 0.03."], "outcome": "The top is a saddle that was converged on DFT's forces, with a negative curvature along its mode. DFT relaxations from its two sides gave the structures before and after it. Those could stop at 0.05 eV/Å, so either may be a shelf and no true minimum. It's the highest point of a path of several stages, not all of which DFT followed.", "top_above_the_reactants_eV": {"rev-vdW-DF2": 0.93, "r²SCAN+rVV10": 1.01, "optB88-vdW": 0.91, "RPBE": 1.04, "range": "0.13 eV, 13% of their mean size (0.10 eV without RPBE)"}, "reaction_energy_eV": {"rev-vdW-DF2": 0.5, "r²SCAN+rVV10": 0.57, "optB88-vdW": 0.41, "RPBE": 0.49, "range": "0.16 eV, 32% of their mean size (0.16 eV without RPBE)", "signs": "agree"}, "rates": {"about": "By transition-state theory, at kT/h over the highest in free energy of the top and the two sides, with no tunnelling, diffusion or count of equivalent paths. Where two fragments meet, a constant is per site, and is to be multiplied by both coverages. The adsorbate's atoms vibrate harmonically on a rigid slab, with imaginary modes and those under 50 cm⁻¹ raised to that, which understates the entropy of what is loosely bound.", "°C": [200, 300, 400], "forward": {"rev-vdW-DF2_zero_point_change_to_the_top_eV": 0.01, "rev-vdW-DF2_prefactor_over_the_top_at_300_°C_per_s": "3.6e+12", "log10_rate_constant_per_s": {"rev-vdW-DF2": [2.5, 4.3, 5.6], "r²SCAN+rVV10": [1.7, 3.6, 4.9], "optB88-vdW": [2.7, 4.5, 5.7], "RPBE": [1.3, 3.3, 4.7], "range": [1.4, 1.2, 1.0], "range_without_RPBE": [1.0, 0.9, 0.8]}}, "backward": {"rev-vdW-DF2_zero_point_change_to_the_top_eV": -0.13, "rev-vdW-DF2_prefactor_over_the_top_at_300_°C_per_s": "1.4e+12", "log10_rate_constant_per_s": {"rev-vdW-DF2": [9.0, 9.6, 10.0], "r²SCAN+rVV10": [8.8, 9.4, 9.9], "optB88-vdW": [8.2, 8.9, 9.4], "RPBE": [7.6, 8.4, 9.0], "range": [1.4, 1.2, 1.0], "range_without_RPBE": [0.8, 0.7, 0.6]}}}, "in_rev-vdW-DF2": {"apart": {"Pt(CH2CHCH2)*": "Pt to 3 Pt; C to 1 Pt", "H*": "H to 3 Pt", "Pt*": "Pt to 3 Pt", "CH3CHCH2*": "C to 1 Pt (×2)"}, "along_the_path": {"before": {"eV_against_the_top_on_the_structures_mesh": -0.45, "parting_Pt1–C7_Å": 2.07, "forming_C7–H10_Å": 2.52, "bonded": "Pt to 3 Pt; C to 1 Pt (×2)"}, "top": {"eV_against_the_top_on_the_structures_mesh": 0.0, "parting_Pt1–C7_Å": 2.2, "forming_C7–H10_Å": 1.55, "bonded": "Pt to 3 Pt; C to 1 Pt (×2)"}, "after": {"eV_against_the_top_on_the_structures_mesh": -0.37, "parting_Pt1–C7_Å": 2.78, "forming_C7–H10_Å": 1.14, "bonded": "Pt to 3 Pt; C to 1 Pt (×2)"}}, "at_the_top": {"bonds_to_the_slab_Å": {"Pt1–Pt(s)": [2.56, 2.61, 2.69], "C2–Pt(s)": [2.11], "C5–Pt(s)": [2.12]}, "own_bonds_Å": {"C2–C5": 1.5, "Pt1–C7": 2.2, "C5–C7": 1.52, "Pt1–H10": 1.59}, "bader_charge_e": 0.15, "bader_charges_e": {"Pt1": 0.04, "C2": -0.06, "C5": -0.02, "C7": -0.07}, "work_function_eV": {"clean": 5.95, "with_it": 5.12}, "d_band_centre_of_the_bonded_atoms_when_clean_eV": -2.18, "largest_move_of_a_slab_atom_Å": 0.2, "wavenumbers_cm-1": "752i 72 87 133 155 165 245 340 386 407 545 555 730 783 858 938 1028 1043 1057 1124 1163 1262 1383 1392 2131 2885 2914 2950 2981 3027", "structure_Å": "Pt1 0.00 0.00 1.99; C2 0.33 -3.66 2.19; H3 -0.58 -3.23 2.61; H4 0.56 -4.65 2.61; C5 1.50 -2.72 2.20; H6 2.43 -3.23 2.54; C7 1.35 -1.43 2.98; H8 1.25 -1.69 4.05; H9 2.23 -0.77 2.90; H10 -0.12 -1.02 3.22; Pt(s) -0.63 -1.39 -0.07; Pt(s) -0.87 1.50 0.04; Pt(s) 1.78 0.36 0.00; Pt(s) -0.19 -4.11 0.20; Pt(s) 2.00 -2.45 0.16"}}, "run_times": ["a search for a fragment's poses with the learned potential PET-MAD (85 atoms): 400 s on 16 vCPUs (AMD EPYC).", "a search for a step's saddles with the learned potential PET-MAD (86 atoms): 2,392 s on 16 vCPUs (AMD EPYC).", "rev-vdW-DF2 search for a saddle and its ends in our DFT code, with the learned potential PET-MAD choosing the steps, 2 runs (86 atoms): 897 to 3,991 s each on 16 vCPUs (Intel Xeon).", "rev-vdW-DF2 relaxation of a slab in our DFT code (76 atoms): 85 s on 16 vCPUs (Intel Xeon).", "rev-vdW-DF2 single point on a slab in our DFT code, with a search for lower electronic states, 3 runs (76 to 86 atoms): 26 to 545 s each on 16 vCPUs (AMD EPYC).", "r²SCAN+rVV10 single point on a slab in our DFT code, with a search for lower electronic states, 2 runs (76 to 86 atoms): 185 to 201 s each on 16 vCPUs (AMD EPYC).", "optB88-vdW single point on a slab in our DFT code, with a search for lower electronic states, 2 runs (76 to 86 atoms): 75 to 106 s each on 16 vCPUs (AMD EPYC).", "RPBE single point on a slab in our DFT code, with a search for lower electronic states, 2 runs (76 to 86 atoms): 88 to 143 s each on 16 vCPUs (Intel Xeon).", "searches for saddles and their ends with a learned potential, and not DFT (86 atoms): 21 s on one shared H100.", "rev-vdW-DF2 force constants of an adsorbate by finite differences in our DFT code, 2 runs (86 atoms): 688 to 1,718 s each on 16 vCPUs (AMD EPYC, Intel Xeon)."]}